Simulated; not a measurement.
{"formula": "MgAl2SnO6", "space_group": "R3", "property": "band gap", "method": {"name": "HSE06, without phonons or spin–orbit coupling, but for the values that name the coupling", "program": "dft", "known_error": "In our tests on crystals other than halides to which it gave 4 to 6 eV, HSE06 missed 14 measured band gaps by 0.4 eV on average, nearly always too narrow, and 28 edges of absorption by as much, either way."}, "notes": ["HSE06's band edges were sought on its k-mesh, at points where the ground state's bands lie at or near their edges, and where its own levels pointed to a narrower gap. So a place that symmetry doesn't fix is usually taken from those bands, and is only rough.", "The change that spin–orbit coupling makes to the gap is from HSE06 made self-consistent with it.", "Coordinates of k are in the reciprocal axes of the conventional cell."], "structure": {"cell": {"a": 5.011, "c": 13.394}, "sites": [["Mg", "3a", 0, 0, 0], ["Al", "3a", 0, 0, 0.2129], ["Al", "3a", 0, 0, 0.7097], ["Sn", "3a", 0, 0, 0.5016], ["O", "9b", 0.049, 0.3479, 0.7794], ["O", "9b", 0.0532, 0.704, 0.279]], "relaxed_in": "r²SCAN", "starting_structure": "a calculated one from the Alexandria database"}, "values": {"band_gap_eV": 5.16, "gap_type": "indirect", "valence_top_at": "near k = (0.13, 0.13, 0)", "conduction_bottom_at": "Γ", "least_direct_gap_eV": 5.22, "least_direct_gap_at": "Γ", "band_gap_with_spin_orbit_eV": 5.16, "least_direct_gap_with_spin_orbit_eV": 5.21}, "ground_state": {"method": "r²SCAN", "program": "dft", "energy_above_hull_meV_per_atom": 69, "band_gap_eV": 4.13, "band_gap_with_spin_orbit_eV": 4.13, "magnetic_order": "none"}, "run_times": {"this_property": ["HSE06 single point with band energies, 2 runs (10 atoms, bands at 1 k-point): 9 s (50 k-points) and 10 s (4×4×4 k-mesh) on 16 vCPUs (AMD EPYC).", "HSE06+SOC single point with band energies (10 atoms, 50 k-points, bands at 1 k-point): 51 s on 16 vCPUs (AMD EPYC).", "Together these used 19 vCPU-minutes."]}}